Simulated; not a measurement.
{"formula": "RbBaPS4", "space_group": "Pnma", "property": "spin–orbit splittings at the band edges", "method": {"name": "r²SCAN with spin–orbit coupling", "program": "dft", "known_error": "In our tests on 11 semiconductors with no atom heavier than tellurium, r²SCAN's split-off energies were typically 5% under the measured ones (in Carrier and Wei, arXiv:cond-mat/0403409), while its gaps are usually too narrow, and its spin splittings have had only one test against measurement (Sakano et al., arXiv:1205.3005)."}, "notes": ["The bands, and so the gap, were made self-consistent with spin–orbit coupling, with no atom moved.", "The crystal has an inversion, which with time reversal keeps every level twofold, so no band's spins are split.", "Coordinates of k are in the reciprocal axes of the conventional cell.", "The remaining notes are on the crystal's structure and ground state.", "The gap in r²SCAN+rVV10 is typically 20 to 30% too narrow, by our tests."], "structure": {"cell": {"a": 11.433, "b": 6.711, "c": 10.051}, "sites": [["Rb", "4c", 0.0853, 0.25, 0.1558], ["Ba", "4c", 0.1496, 0.25, 0.6041], ["P", "4c", 0.3153, 0.25, 0.892], ["S", "4c", 0.4095, 0.25, 0.0658], ["S", "4c", 0.4202, 0.25, 0.7266], ["S", "8d", 0.213, 0.0018, 0.8831]], "relaxed_in": "r²SCAN+rVV10", "starting_structure": "a calculated one from the Materials Project"}, "values": {"r²SCAN_gap_without_the_coupling_eV": 2.56, "r²SCAN_gap_with_the_coupling_eV": 2.56, "valence_top_at": "near k = (0, 0, 0.33)", "conduction_bottom_at": "Γ", "valence_spin_splitting_meV": 0, "valence_spin_splitting_coefficient_α_eV_Å": 0, "conduction_spin_splitting_meV": 0, "conduction_spin_splitting_coefficient_α_eV_Å": 0}, "ground_state": {"method": "r²SCAN+rVV10", "program": "dft", "energy_above_hull_meV_per_atom": 0, "magnetic_order": "none"}, "notes_on_the_results": {"notes": ["Without the coupling, neither edge is a threefold level that lies clear of the other bands, so no split-off energy is given."]}, "run_times": {"this_property": ["r²SCAN single point (28 atoms, 12 k-points): 18 s on 4 vCPUs (AMD EPYC).", "r²SCAN single point (28 atoms, 54 k-points): 12 s on 16 vCPUs (AMD EPYC).", "r²SCAN single point with band energies, 2 runs (28 atoms, 12 k-points): 12 s (bands at 15 k-points) and 20 s (bands at 48 k-points) on 16 vCPUs (AMD EPYC).", "r²SCAN+SOC single point with band energies (28 atoms, 12 k-points, with a search for the band edges over many further k-points): 39 s on 16 vCPUs (AMD EPYC).", "Together these used 23 vCPU-minutes."]}}